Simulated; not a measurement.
{"formula": "AgAl0.5Ga0.5Se2", "space_group": "I-42d", "property": "random alloy", "of": {"alloy": "AgAl1-xGaxSe2", "x": 0.5}, "method": {"name": "r²SCAN on a special quasirandom cell of 96 atoms, at 0 K and without the entropy of mixing; the gap is HSE06's without spin–orbit coupling, self-consistent on one k-point, plus what a dense mesh adds in the end members, and with degenerate band edges averaged", "program": "The DFT code, and icet 4.0 for the arrangement", "known_error": "In our tests on 14 alloys of tetrahedral semiconductors, the gap (with spin–orbit coupling, where that was calculated) was on average 0.2 eV narrower than the measured one (mostly at low temperature); outside the nitrides the bowing was on average 0.1 eV off, and usually too small; and six alloys' interaction parameters lay on average 0.03 eV from those fitted to phase diagrams, usually above."}, "notes": ["The gap with spin–orbit coupling is HSE06's, less the 0.03 eV that the coupling takes from the end members' gaps in r²SCAN, in proportion.", "The distances are means over each shared site's 4 nearest atoms.", "The formation energy is relative to fcc Ag, fcc Al, α-Ga and trigonal Se."], "values": {"band_gap_eV": 1.81, "band_gap_with_spin_orbit_eV": 1.78, "gap_type": "direct", "valence_top_at": "Γ", "conduction_bottom_at": "Γ", "bowing_at_this_x_eV": 0.19, "end_members_gaps_in_this_structure_eV": {"AgAlSe2": 2.31, "AgGaSe2": 1.4}, "mixing_energy_meV_per_atom": 0.8, "interaction_parameter_eV_per_shared_site": 0.013, "formation_energy_eV_per_atom": -0.64, "density_g_per_cm3": 5.27, "volume_Å3_per_atom": 24.74, "volume_above_vegards_law_percent": 0.0, "mean_nearest_neighbour_distances_Å": {"Al–Se": 2.4, "Ga–Se": 2.42}}, "structure": {"cell": {"a": 6.01, "c": 10.959}, "sites": [["Ag", "4a", 0, 0, 0], [{"Al": 0.5, "Ga": 0.5}, "4b", 0, 0, 0.5], ["Se", "8d", 0.2849, 0.25, 0.125]], "relaxed_in": "r²SCAN", "starting_structure": "one between the relaxed AgAlSe2 and AgGaSe2, both begun in the structure of AgAlSe2, which is a measured one from the Crystallography Open Database"}, "ground_state": {"method": "r²SCAN", "program": "dft", "energy_above_hull_meV_per_atom": 1}, "notes_on_the_results": {"notes": ["The structure is the supercell's average, in AgAlSe2's symmetry, and the atoms lie up to 0.04 Å from its sites. A learned potential took the relaxation's first steps, and DFT finished it.", "Another structure of this formula, one from Alexandria in space group I-4, lies 1 meV per atom above the crystal, which counts as a tie, and has nearly the same volume."]}, "run_times": {"this_property": ["r²SCAN single point, 2 runs (8 atoms): 7 s (200 k-points) and 8 s (75 k-points, spin-polarised) on 4 vCPUs (AMD EPYC).", "r²SCAN relaxation (8 atoms, 75 k-points, 3 steps): 5 s on 4 vCPUs (AMD EPYC).", "r²SCAN single point with band energies, 2 runs (8 atoms, 75 k-points): 4 s (bands at 3 k-points) and 8 s (bands at 49 k-points) on 4 vCPUs (AMD EPYC).", "The learned potential PET-MAD, first guess at the structure, which DFT may not use (8 atoms): 13 s on 4 vCPUs (Intel Xeon).", "r²SCAN single point, 5 runs (8 atoms): from 11 s (200 k-points) to 21 s (96 k-points) on 4 vCPUs (AMD EPYC), summing to 77 s.", "r²SCAN relaxation (8 atoms, 5×5×5 k-mesh, 4 steps): 15 s on 4 vCPUs (AMD EPYC).", "r²SCAN relaxation (96 atoms, 2×2×2 k-mesh, 4 steps): 2.3 min on 16 vCPUs (AMD EPYC).", "r²SCAN single point with band energies, 4 runs (8 atoms): from 9 s (12 k-points, bands at 4 k-points) to 21 s (5×5×5 k-mesh, bands at 70 k-points) on 4 vCPUs (AMD EPYC), summing to 50 s.", "r²SCAN single point with band energies (96 atoms, 1 k-point, bands at 5 k-points): 74 s on 16 vCPUs (AMD EPYC).", "The learned potential PET-MAD, relaxations of the shaken end members, with the choice of their supercell (96 atoms): 47 s on 4 vCPUs (AMD EPYC).", "HSE06 single point with band energies, 4 runs (8 atoms, bands at 4 k-points): from 21 s (12 k-points) to 28 s (75 k-points) on 16 vCPUs (AMD EPYC), summing to 93 s.", "icet and the learned potential PET-MAD, search for a special quasirandom structure, and its relaxation to start DFT from (96 atoms): 34 s on 4 vCPUs (AMD EPYC).", "r²SCAN+SOC single point with band energies, 2 runs (8 atoms, 12 k-points, bands at 4 k-points): 22 to 23 s each on 4 vCPUs (AMD EPYC).", "HSE06 single point with unfolded bands (96 atoms, 1 k-point, bands at 2 k-points): 32 min on 32 vCPUs (AMD EPYC).", "Together these used 19 vCPU-hours.", "Its runs, timed or not, include those on its pure end members."]}}